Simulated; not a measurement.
{"formula": "TeSe2", "space_group": "P1", "property": "spin–orbit splittings at the band edges", "method": {"name": "r²SCAN with spin–orbit coupling", "program": "dft", "known_error": "In our tests on 11 semiconductors with no atom heavier than tellurium, r²SCAN's split-off energies were typically 5% under the measured ones (in Carrier and Wei, arXiv:cond-mat/0403409), while its gaps are usually too narrow, and its spin splittings have had only one test against measurement (Sakano et al., arXiv:1205.3005)."}, "notes": ["The bands, and so the gap, were made self-consistent with spin–orbit coupling, with no atom moved.", "Coordinates of k are in the reciprocal axes of the conventional cell.", "The remaining notes are on the crystal's structure and ground state.", "Without spin–orbit coupling, a narrow gap in r²SCAN+rVV10 of a compound of Sb, Te, Hg or Tl can be too wide as well as too narrow."], "caution": "The crystal's structure or ground state is in some doubt; see the notes after the results.", "structure": {"cell": {"a": 4.127, "b": 5.025, "c": 8.84, "alpha": 91.58, "beta": 91.3, "gamma": 90.01}, "sites": [["Te", "1a", 0, 0, 0], ["Te", "1a", 0.487, 0.6431, 0.12], ["Se", "1a", 0.4693, 0.1086, 0.4154], ["Se", "1a", 0.4838, 0.7891, 0.6095], ["Se", "1a", 0.4673, 0.3348, 0.8845], ["Se", "1a", 0.8313, 0.4504, 0.5115]], "relaxed_in": "r²SCAN+rVV10", "starting_structure": "a calculated one from the Alexandria database"}, "values": {"r²SCAN_gap_without_the_coupling_eV": 1.1, "r²SCAN_gap_with_the_coupling_eV": 1.04, "valence_top_at": "near k = (−0.16, 0.27, 0.46)", "conduction_bottom_at": "near k = (0.28, −0.5, 0.46)", "valence_spin_splitting_meV": 77, "conduction_spin_splitting_meV": 23}, "ground_state": {"method": "r²SCAN+rVV10", "program": "dft", "energy_above_hull_meV_per_atom": 36, "magnetic_order": "none"}, "notes_on_the_results": {"notes": ["Without the coupling, neither edge is a threefold level that lies clear of the other bands, so no split-off energy is given.", "Spins at the valence edge: the band's two branches lie 77 meV apart, with their spins roughly along [2 −2 −1]. The edge is a valley away from the k-points at which time reversal makes them meet, so it has no linear coefficient. Of such points the band comes nearest to the edge at the zone-boundary point k = (0, 0, 0.5), 36 meV lower, near which its branches part by 2αk, with α of 0.42 eV Å roughly along [0 1 0], 0.16 roughly along [1 0 0], and 0.05 at right angles to both.", "Spins at the conduction edge: the band's two branches lie 23 meV apart, with their spins along [1 1 3]. The edge is a valley away from the k-points at which time reversal makes them meet, so it has no linear coefficient. Of such points the band comes nearest to the edge at the zone-boundary point k = (0.5, 0.5, −0.5), 200 meV higher, near which its branches part by 2αk, with α of 0.35 eV Å roughly along [0 1 0], 0.09 along [0 1 −3], and next to nothing at right angles to both.", "The remaining notes are on the crystal's structure and ground state.", "The crystal's relaxation moved far from the starting structure.", "The crystal lies 36 meV per atom above another structure of this formula, one from the Materials Project in space group C2, whose strongest bonds, judged by their lengths, form chains."]}, "run_times": {"this_property": ["r²SCAN single point, 2 runs (6 atoms): 11 s (48 k-points) and 30 s (210 k-points) on 4 vCPUs (AMD EPYC).", "r²SCAN single point with band energies, 4 runs (6 atoms, 48 k-points): from 12 s (bands at 15 k-points) to 27 s (bands at 188 k-points) on 4 vCPUs (AMD EPYC), summing to 80 s.", "r²SCAN+SOC single point with band energies (6 atoms, 48 k-points, with a search for the band edges over many further k-points): 40 s on 16 vCPUs (AMD EPYC).", "Together these used 19 vCPU-minutes."]}}